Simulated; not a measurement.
{"formula": "Zn2InGa4", "space_group": "Immm", "property": "optical response and colour of a metal", "method": {"name": "r²SCAN", "program": "dft", "known_error": "In our tests on 21 metals, its reflectance near 633 nm missed the measured one by 4 percentage points in the median, but by 19 to 28 in copper, TiN and AuAl₂, and in an earlier test by 38 in VN."}, "notes": ["The spectrum is that of independent particles, without local fields or spin–orbit coupling. The free electrons' damping isn't calculated, but taken as 0.1 eV. The transitions between bands are smeared by 0.1 eV, and their lifetimes, which would smooth peaks and dips, are left out.", "A reflectance is a flat surface's at normal incidence, and the colour is that of its mirror reflection in daylight. They and ε are means over polarisations. The film is free-standing and has that mean ε, and the sunlight is AM1.5G. The sphere is far smaller than the wavelength, and a value for a range is a mean over photon energy.", "The lowest plasmon is taken as the first energy at which ε₁ rises through zero with an ε₂ under 2, or under 5 if that zero is sharp. The strongest peak of energy loss can lie far higher. Over 8 eV ε₁ often grazes zero, so the plasmon can be many eV wide, and another zero could have counted. Its energy hasn't been tested against measurement."], "values": {"unscreened_plasma_energy_of_free_electrons_eV": 8.87, "least_unscreened_plasma_energy_over_polarisations_eV": 8.63, "polarisation_of_plasmon_and_onset": "none, as they are those of the mean ε", "lowest_plasmon_eV": 13.03, "interband_onset_eV": null, "reflectance_percent": {"450 nm": 86, "550 nm": 86, "633 nm": 86, "650 nm": 86}, "permittivity_at_633_nm": {"ε1": -47, "ε2": 29}, "interband_ε2": {"0.5 eV": 119, "0.75 eV": 82, "1 eV": 85, "1.25 eV": 75, "1.5 eV": 60, "2 eV": 27, "3 eV": 8.6, "5 eV": 1.7}, "plasmonic_quality_−ε1/ε2_at_633_nm": 1.6, "colour_CIELAB": {"L*": 94, "a*": 0, "b*": 0, "C*": 0}, "sunlight_absorbed_by_an_opaque_piece_percent": 14, "daylight_through_a_10_nm_film_percent": 9, "width_of_hyperbolic_range_eV": 0.0, "absorption_of_a_small_sphere_in_water_um2_per_um3": {"400 to 700 nm": 4.1, "700 to 1350 nm": 1.3}, "mean_interband_ε2_from_800_to_2500_nm": 81}, "structure": {"cell": {"a": 4.957, "b": 6.548, "c": 7.904}, "sites": [["Zn", "4e", 0.2498, 0, 0], ["In", "2c", 0.5, 0.5, 0], ["Ga", "8l", 0, 0.3023, 0.204]], "relaxed_in": "r²SCAN", "starting_structure": "a calculated one from the Alexandria database"}, "ground_state": {"method": "r²SCAN", "program": "dft", "energy_above_hull_meV_per_atom": 92, "magnetic_order": "none"}, "notes_on_the_results": {"notes": ["The free electrons' plasma energy is 8.87 eV (8.8 along a, 8.6 along b and 9.2 along c). With the transitions between bands, the lowest plasmon lies at 13.03 eV, where the mean ε₁ rises through zero and ε₂, with the free electrons' part, is 0.24.", "The mean ε₂ of the transitions between bands is already over 1 at 0.3 eV, the lowest energy that is looked at, so no onset is given. A clear window, in which it stays under 1 just above the plasmon, is looked for only where the plasmon lies under 5 eV.", "At 633 nm, depending on the polarisation, it reflects 88% along a, 85% along b and 86% along c, a contrast of 3 points.", "The absorption of a small sphere of it in water has no strong, clear peak between 0.5 and 5 eV, but rises to 44 μm² per μm³ by 5 eV. The sphere's plasmon needs ε₁ near −3.5 and a small ε₂.", "The remaining notes are on the crystal's structure and ground state.", "The crystal's relaxation began in space group C2/m with 7 atoms in the primitive cell, and ended within 0.03 Å of the higher symmetry of space group Immm."]}, "run_times": {"this_property": ["r²SCAN single point with independent-particle optics (7 atoms, 540 k-points, 86 bands, k·p interpolation between the k-points): 2.8 min on 4 vCPUs (AMD EPYC)."]}}